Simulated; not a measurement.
{"material": "amorphous Fe₅₃Co₃₃Y₁₄", "nominal_atomic_percent": {"Co": 33.0, "Fe": 53.0, "Y": 14.0}, "how_its_cells_were_made": "The learned potential PET-OMat-S 1.0 cooled 4 melts of about 100 atoms (starting temperature 1500 to 1700 K) at 12 to 14 K/ps, with its pressure corrected to DFT's, to 45% of their starting temperature, and then to 300 K in a few ps. VASP, in r²SCAN at one k-point, with collinear spin from a ferromagnetic start, then relaxed each glass's atoms and volume at 0 K. So fast a quench leaves more disorder than a real glass has, and the composition may really crystallise or unmix.", "cell": "Number 3 of 4. One cell's values scatter about the glass's.", "atoms_in_the_cell": {"Co": 32, "Fe": 52, "Y": 14}, "structure": {"method": "A learned potential's quench, relaxed in r²SCAN by VASP.", "cubic_cell_side_angstrom": 11.149, "positions_angstrom": {"Co": [[4.22, 3.13, 9.24], [8.69, 9.9, 0.39], [0.33, 8.69, 6.16], [4.64, 8.7, 1.37], [4.65, 10.13, 10.63], [7.62, 1.84, 3.13], [11.07, 8.79, 0.67], [9.66, 1.14, 4.79], [4.09, 4.54, 2.58], [3.58, 5.35, 9.61], [2.7, 1.76, 8.25], [10.12, 5.28, 5.97], [10.61, 7.22, 8.15], [5.42, 5.76, 4.43], [3.05, 1.0, 10.54], [1.61, 1.14, 1.85], [9.95, 2.74, 6.6], [2.99, 6.56, 7.8], [3.72, 0.16, 6.65], [8.57, 3.85, 2.17], [3.91, 0.23, 1.69], [3.33, 2.33, 3.3], [5.67, 8.05, 3.72], [3.49, 9.16, 3.5], [9.58, 10.0, 5.39], [1.26, 3.52, 2.98], [1.87, 5.7, 2.26], [9.83, 4.02, 10.69], [5.45, 1.99, 2.2], [0.43, 9.58, 9.69], [9.45, 8.75, 2.46], [6.18, 0.4, 6.89]], "Fe": [[3.06, 4.29, 6.93], [4.67, 3.65, 4.88], [7.27, 10.5, 9.14], [0.85, 1.72, 4.3], [1.73, 7.51, 4.19], [1.59, 8.35, 8.12], [2.64, 9.29, 5.89], [2.77, 2.21, 5.73], [3.91, 7.22, 5.6], [2.59, 10.45, 8.99], [7.52, 7.78, 8.52], [8.95, 7.47, 6.41], [0.06, 2.49, 0.43], [10.37, 7.75, 4.49], [7.15, 8.68, 1.97], [5.28, 1.55, 10.97], [9.63, 11.13, 9.52], [10.74, 4.63, 1.71], [2.71, 5.02, 4.62], [10.0, 3.5, 4.08], [8.56, 10.87, 2.73], [8.78, 0.59, 7.12], [6.47, 7.47, 5.9], [5.86, 6.53, 1.82], [2.13, 10.23, 0.47], [0.83, 3.77, 5.71], [1.1, 6.37, 6.38], [6.8, 8.73, 10.7], [2.14, 8.08, 1.63], [5.22, 9.8, 5.34], [4.79, 0.59, 8.81], [6.4, 10.83, 0.88], [6.35, 4.08, 2.92], [7.45, 0.16, 4.94], [10.77, 11.11, 0.81], [3.06, 8.28, 10.36], [3.08, 0.18, 4.31], [0.81, 0.93, 9.94], [4.85, 2.44, 7.0], [0.24, 5.52, 4.05], [7.44, 9.54, 6.76], [9.68, 9.46, 7.72], [5.25, 6.99, 10.25], [7.76, 8.94, 4.38], [3.61, 6.24, 0.67], [5.21, 1.27, 4.64], [9.42, 8.54, 9.82], [10.29, 1.69, 2.58], [3.79, 6.86, 3.06], [11.11, 7.09, 2.25], [10.01, 2.23, 8.99], [5.8, 10.51, 3.13]], "Y": [[8.37, 1.73, 0.44], [5.58, 5.36, 7.53], [0.95, 3.93, 8.58], [0.6, 10.12, 3.38], [8.89, 5.13, 8.41], [8.64, 6.58, 0.45], [4.84, 8.84, 8.02], [8.26, 6.12, 3.76], [2.73, 3.41, 0.48], [6.06, 4.34, 0.06], [0.61, 0.36, 6.94], [7.47, 3.16, 5.54], [0.81, 6.44, 10.61], [7.14, 2.27, 8.73]]}}, "density": {"method": "The volume that VASP's r²SCAN gave after the learned potential's quench.", "known_error": "Against 31 measured amorphous metals it was 3% high on average, and its root-mean-square error in a change was 9%.", "g_per_cm3": 7.23}}